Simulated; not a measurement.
{"formula": "MgPd5", "space_group": "Cmmm", "property": "surface energy and work function", "of": {"face": "(1 3 1)", "termination": "MgPd5, with MgPd5 at 2.26 Å beneath it as cut"}, "method": {"name": "r²SCAN on a slab", "program": "dft", "known_error": "In our r²SCAN tests, work functions were 0.2 eV too low on average and up to 0.7 (37 faces of 16 crystals), and five elements' mean surface energies within 21% of measurement; compounds' are untested."}, "notes": ["The surface stress is rough: in our test on one face of a metal, it went from 0.8 to 1.9 N/m with the mesh and the thickness.", "The cut breaks 30.1 Pd–Pd (2.76 to 2.80 Å) and 15.0 Mg–Pd (2.76 to 2.79 Å) bonds per nm², for the two new faces together.", "The slab is bare and stoichiometric. A learned potential (PET-OMat) chose its cut and starting positions, from which r²SCAN relaxed it. A reconstruction may have been missed, and no other thickness was tried."], "caution": "The crystal's structure or ground state is in some doubt; see the notes after the results.", "structure": {"cell": {"a": 3.868, "b": 11.887, "c": 3.93}, "sites": [["Mg", "2a", 0, 0, 0], ["Pd", "2c", 0.5, 0, 0.5], ["Pd", "4i", 0, 0.3341, 0], ["Pd", "4j", 0, 0.1666, 0.5]], "relaxed_in": "r²SCAN", "starting_structure": "a calculated one from the Alexandria database", "slab": {"atoms": 30, "thickness_A": 11.3, "surface_cell": {"a": 5.51, "b": 7.38, "gamma": 101.3}}}, "values": {"surface_energy_J_per_m2": 1.46, "work_function_eV": 4.82, "tensile_surface_stress_averaged_over_directions_N_per_m": 1.9, "outer_atoms_move_out_from_slab_middle_A": {"Pd": -0.03, "Mg": 0.01}}, "ground_state": {"method": "r²SCAN", "program": "dft", "energy_above_hull_meV_per_atom": 0, "magnetic_order": "none"}, "notes_on_the_results": {"notes": ["The remaining notes are on the crystal's structure and ground state.", "Learned potentials relaxed some other structures of this formula and put them higher, and DFT didn't calculate them, so one may still be lower."]}, "run_times": {"this_property": ["The learned potential PET-OMat, first guess at the structure, which DFT may not use (6 atoms): 6 s on 4 vCPUs (AMD EPYC).", "The learned potential PET-OMat, screening and relaxations of candidate slabs, 3 runs (at most 112 atoms): from 17 s (1 face) to 3.1 min (14 faces) on 16 vCPUs (AMD EPYC), summing to 4.5 min.", "r²SCAN relaxation in a fixed cell, 3 runs (cell with vacuum): from 21 s (18 atoms, 100 k-points, 4 steps) to 42 s (24 atoms, 60 k-points, 4 steps) on 16 vCPUs (AMD EPYC), summing to 1.7 min.", "r²SCAN single point, 5 runs: from 11 s (6 atoms, 3,332 k-points) to 3.4 min (30 atoms, 80 k-points, cell with vacuum) on 16 vCPUs, summing to 5.8 min.", "r²SCAN single point (6 atoms, 2,156 k-points): 61 s on 4 vCPUs (Intel Xeon).", "Together these used 3.3 vCPU-hours.", "These runs were for 3 cuts of its faces together."]}}